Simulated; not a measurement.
{"formula": "NH4V(NH3)O(PO4)", "space_group": "P2_1", "property": "magnetic ordering temperature, exchange couplings and magnons", "method": {"name": "r²SCAN+U+rVV10 (U = 1 eV on V) fit to collinear orders' energies, with a classical Monte Carlo", "program": "The DFT code and UppASD 6.0.2", "known_error": "On oxides and fluorides with a U it was mostly too low, and came within a quarter of the measured ordering temperature for 7 of 9 in our first test but only 1 of 11 in a second, where it gave 0.1 to 2 times the measured one, and it was far too high for a ferromagnetic iodide."}, "notes": ["These values belong to the calculated collinear order, which may well not be the real one, and another order would have others.", "The couplings are from the energies of collinear orders, with the relaxed crystal held. 16 runs were made, in cells of up to 64 atoms. The k-meshes have 18 to 36 points.", "The Curie–Weiss temperature is much rougher than an ordering temperature, and can have the wrong sign where couplings compete.", "A coupling's neighbours are the number of such pairs that an atom of its first site has, on average.", "With the same couplings, quantum spins S would have mean-field and Curie–Weiss temperatures (S + 1)/S times as large as these classical ones.", "With a U the couplings and magnons may still be too strong. Classical spins order too low, which can hide that in the temperature.", "The remaining notes are on the crystal's structure and ground state.", "r²SCAN+U+rVV10 can choose the wrong magnetic order, or give one to a crystal that really has none.", "A U can give moments to a compound with one d electron that really has none, as it does the metal SrVO₃, and VO₂, whose ions really pair."], "caution": "The crystal's structure or ground state is in some doubt; see the notes after the results.", "values": {"curie_temperature_K": 0.86, "mean_field_temperature_K": 2.0, "curie_weiss_temperature_K": 2.0, "model_keeps_the_order": true, "magnon_bandwidth_meV": 1.6, "spin_wave_stiffness_meV_Å2": 1.7, "exchange_stiffness_pJ_per_m": 0.0, "mean_spins_with_what_they_induce_μB": {"V": 1.0}, "chief_couplings": [{"pair": "V–V", "distance_Å": 4.16, "neighbours": 2, "J_meV": 0.16}, {"pair": "V–V", "distance_Å": 4.87, "neighbours": 2, "J_meV": 0.09}, {"pair": "V–V", "distance_Å": 5.98, "neighbours": 2, "J_meV": 0.01}, {"pair": "V–V", "distance_Å": 6.41, "neighbours": 2, "J_meV": 0.0}, {"pair": "V–V", "distance_Å": 7.74, "neighbours": 2, "J_meV": 0.0}, {"pair": "V–V", "distance_Å": 8.3, "neighbours": 2, "J_meV": 0.01}]}, "structure": {"cell": {"a": 6.727, "b": 4.869, "c": 8.317, "beta": 90.2}, "sites": [["V", "2a", 0.1472, 0, 0.3364], ["P", "2a", 0.1293, 0.9547, 0.7242], ["O", "2a", 0.0323, 0.2818, 0.1894], ["O", "2a", 0.0782, 0.2606, 0.7258], ["O", "2a", 0.1215, 0.8321, 0.5499], ["O", "2a", 0.3283, 0.8575, 0.245], ["O", "2a", 0.3334, 0.9151, 0.7991], ["N", "2a", 0.3351, 0.3103, 0.4396], ["N", "2a", 0.3333, 0.4347, 0.9837], ["H", "2a", 0.2052, 0.4074, 0.0502], ["H", "2a", 0.2607, 0.4808, 0.4775], ["H", "2a", 0.3243, 0.6134, 0.9163], ["H", "2a", 0.3479, 0.2727, 0.9058], ["H", "2a", 0.437, 0.3674, 0.3546], ["H", "2a", 0.4135, 0.2435, 0.537], ["H", "2a", 0.4523, 0.4432, 0.0611]], "relaxed_in": "r²SCAN+U+rVV10 (U = 1 eV on V)", "starting_structure": "a calculated one from the Materials Project"}, "ground_state": {"method": "r²SCAN+U+rVV10", "program": "dft", "energy_above_hull_meV_per_atom": 0, "magnetic_order": "ferromagnetic", "kind_of_order_is_decided_in_this_method": false}, "notes_on_the_results": {"notes": ["They are fitted to E = −Σ J e·e over pairs of unit vectors, so a positive J favours parallel spins. There are 7 couplings, out to 8.3 Å, which take in those of longer bonds. Of the couplings, 1 is too small to tell from none, and taken as none. The fit has no separate term for 3 bonds within that reach, the shortest at 8.04 Å, so their couplings are either missing or taken in by others. The fit misses the energies by 0.00 meV per spin, where those energies span 0.36 meV per spin.", "All of one atom's couplings add up to: V +0.52 meV.", "In the model this order is stable against every small turn, so no spiral, canting or other order lies lower.", "The magnons are from linear spin-wave theory without anisotropy. Their stiffness is the geometric mean of three principal values that run from 0.56 to 6.4 meV Å².", "The remaining notes are on the crystal's structure and ground state.", "The magnetic order is undecided, since the lowest states are too close to rank with confidence."]}, "run_times": {"this_property": ["r²SCAN+U+rVV10 single point, 16 runs (spin-polarised): from 12 s (32 atoms, 36 k-points) to 35 s (64 atoms, 24 k-points) on 16 vCPUs (AMD EPYC), summing to 6.0 min.", "UppASD, classical Heisenberg Monte Carlo temperature scan with the model's ground state and spin waves (2 spins and 12 couplings per cell, supercells of some thousands of spins): 34 s on 16 vCPUs (AMD EPYC).", "Together these used 1.7 vCPU-hours."]}}